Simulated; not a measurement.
{"formula": "CaZn2N2", "space_group": "P-3m1", "property": "the gap in a hybrid made for molecules, with unscreened exchange at long range", "method": {"name": "a long-range corrected hybrid, starting from the crystal as relaxed in r²SCAN", "program": "dft", "settings": {"hybrid": "LC-wPBE"}, "run_in": "LC-ωPBE", "as_run": ["The DFT code calculated the crystal as relaxed in r²SCAN, with no atom moved, in LC-ωPBE, which has no exact exchange at short range and 100% at long range, on PBE."], "in_general": "CAM-B3LYP (Yanai et al., 2004) and LC-ωPBE (Vydrov and Scuseria, 2006) lack a crystal's screening. Spin–orbit coupling and zero-point motion are left out. Allowing for those, in our tests CAM-B3LYP's gaps were 1 to 3 eV too wide in semiconductors and main-group oxides, and LC-ωPBE's 4 to 5, reaching 5 and 7 with partly filled d shells. CAM-B3LYP was within about 1 eV in alkali halides and alkaline-earth fluorides. The DFT code gives the levels and the moments. Our own scripts find the band edges, taking levels between the k-mesh's points from a like hybrid of shorter range."}, "notes": ["The DFT code calculated the crystal as relaxed in r²SCAN, with no atom moved, in LC-ωPBE, which has no exact exchange at short range and 100% at long range, on PBE."], "structure": {"cell": {"a": 3.44, "c": 5.977}, "sites": [["Ca", "1a", 0, 0, 0], ["Zn", "2d", "1/3", "2/3", 0.3617], ["N", "2d", "1/3", "2/3", 0.7387]], "relaxed_in": "r²SCAN", "starting_structure": "a calculated one from the Materials Project"}, "values": {"band_gap_by_LC-ωPBE_in_eV": 6.89}, "notes_on_the_results": {"notes": ["Band gap (LC-ωPBE): 6.89 eV, direct, at Γ. r²SCAN's own gap is 1.13 eV, and direct."]}, "run_times": {"this_calculation": ["LC-ωPBE single point (5 atoms, 288 k-points): 9 s on 16 vCPUs (AMD EPYC)."]}}